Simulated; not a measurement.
{"conductor": "MoP (WC type)", "boundary": "(21-33) twin boundary", "disorientation_deg": 96, "series": ["The resistance of grain boundaries in MoP (WC type): twins by 180° about the boundary's normal", "The resistance of the (21-33) twin boundary in WC type conductors"], "method": "Landauer transmission at zero bias between two semi-infinite perfect crystals, from plane-wave PAW DFT in our DFT code, in r²SCAN, PBEsol and LAK (the meta-GGA of Lebeda, Aschebrock and Kümmel), all on one structure. The junction's potential comes from a slab of 128 atoms, with about 15 Å or more of each crystal, k-points that span 57 Å or more, Fermi–Dirac occupations at 300 K and no search for lower electronic states. Each crystal's potential comes from a bulk run of its own. The plane waves fade out smoothly around 450 eV in r²SCAN, 300 eV in PBEsol and 570 eV in LAK. The conductance per area, G, is averaged over the electrons' energies at 300 K, with the atoms at rest, and is summed over 491 inequivalent k-points in r²SCAN, which the program refined. With G₁ and G₂ the perfect crystals' ballistic conductances, the specific resistance is 1/G − (1/G₁ + 1/G₂)/2, a formula that takes the arriving electrons' directions to be randomised. 1 fΩ m² is 10⁻¹⁵ Ω m². In r²SCAN, PBEsol and LAK we left out the program's second self-consistent run, at 300 K and on refined k-points.", "structure_found_by": "The clean boundary is flat, ordered and at 0 K. 562 trials on interatomic potentials, ranked by the learned potential PET-MAD, proposed its forms, at the crystal's own composition. r²SCAN relaxed the best in a periodic bicrystal, whose boundaries are about 12 Å apart, and this is the lowest that ended soundly, or the simplest that ties with it. It was then set between two perfect crystals at r²SCAN's lattice, which were held at the offset of that bicrystal's grains, and r²SCAN relaxed the 18 Å between them again, in a slab with about 7 Å or more of each.", "tests": "On 15 ordered grain boundaries in 11 conductors, 25 Å of each crystal in the slab changed the resistance by at most 0.5%. Relaxing a region about 10 Å thicker around each of those boundaries changed its resistance by at most 2%. As a second code, SIESTA with TBtrans repeated 200 of our smaller ordered boundaries in PBEsol, on the same structures and by the same formula. Of those, 95 had a guest, and 183 were drawn at random. It gave no result on 2 more. Our DFT code's whole resistance differed from SIESTA's by a median 1.3%, and by at most 20%.", "lab_check": "We found no usable measurement of the resistance of a boundary or fault in such a compound. On elemental metals' clean boundaries this method missed its lab check, as in earlier studies, since real polycrystals resisted up to several times as much.", "results": {"r²SCAN": {"specific_resistance_fOhm_m2": 2.26, "conductance_per_fOhm_m2": 0.2707, "perfect_crystal's_ballistic_conductance_per_fOhm_m2": 0.695, "percent_of_channels_reflected": 61.1, "program's_estimate_of_the_k_sum's_error_in_the_conductance_percent": 0.8}, "PBEsol": {"specific_resistance_fOhm_m2": 2.1, "conductance_per_fOhm_m2": 0.2857, "perfect_crystal's_ballistic_conductance_per_fOhm_m2": 0.713, "percent_of_channels_reflected": 59.9, "program's_estimate_of_the_k_sum's_error_in_the_conductance_percent": 0.8}, "LAK": {"specific_resistance_fOhm_m2": 2.41, "conductance_per_fOhm_m2": 0.2577, "perfect_crystal's_ballistic_conductance_per_fOhm_m2": 0.681, "percent_of_channels_reflected": 62.1, "program's_estimate_of_the_k_sum's_error_in_the_conductance_percent": 0.8}}, "range_across_methods_as_percent_of_their_mean": 13.9, "resistivity_that_one_such_boundary_across_a_line_every_10_nm_would_add_uOhm_cm": {"r²SCAN": 22.6, "PBEsol": 21.0, "LAK": 24.1}, "copper_calculated_likewise": {"boundary": "Σ5 (210)[001] symmetric tilt boundary", "specific_resistance_fOhm_m2": {"r²SCAN": 0.142, "PBEsol": 0.14, "LAK": 0.146}, "this_boundary's_over_that": {"r²SCAN": 16, "PBEsol": 15, "LAK": 17}}, "the_boundary": {"about": "In r²SCAN, for the clean boundary in the periodic bicrystal. A bond joins unlike atoms within 3.07 Å. An atom is disturbed if its neighbours lie, as a root mean square, over a tenth of the shortest bond from their places in either grain.", "lattice_constants_A": [3.235, 3.235, 3.181], "energy_J_m2": 1.585, "excess_volume_A3_per_A2": 0.27, "repeat's_area_A2": 38.5, "the_boundary's_plane_is": "no mirror or glide plane", "disturbed_atoms_per_nm2": 31.2, "net_bonds_missing_per_nm2": 7.8, "shortest_distances_A": {"bicrystal": {"Mo–Mo": 2.88, "Mo–P": 2.34, "P–P": 2.3}, "bulk": {"Mo–Mo": 3.18, "Mo–P": 2.45, "P–P": 3.18}}}, "its_electrons": {"method": "r²SCAN", "percent_reflected_at_0.15_eV_below_the_Fermi_level_at_it_and_0.15_eV_above": [58, 61, 64], "least_and_most_Bader_charge_e": {"between_the_crystals": {"P": [-0.88, -0.64], "Mo": [0.72, 0.82]}, "in_the_lower_crystal": {"P": -0.81, "Mo": 0.81}}}, "structure": {"repeat_in_the_plane_A": [[4.5373, 0.0, 0.0], [1.1534, 8.4816, 0.0]], "lower_crystal": {"fills_the_heights_below_A": 3.166, "vectors_A": [[-4.5373, 0.0, 0.0], [-1.1534, -8.4816, 0.0], [1.1534, 2.9283, 0.7493]], "atoms_A": [["Mo", 4.044, 4.818, 5.851], ["P", 4.082, 6.047, 7.974]]}, "atoms_between_A": [["P", 4.004, 5.441, 3.477], ["Mo", 1.736, 4.515, 3.606], ["P", 5.168, 8.369, 4.227], ["Mo", 2.896, 7.444, 4.36], ["P", 0.616, 2.817, 4.969], ["Mo", 2.888, 1.886, 5.099], ["P", 1.77, 5.744, 5.728], ["Mo", 4.038, 4.821, 5.852], ["P", 1.785, 0.182, 6.489], ["Mo", 5.203, 7.757, 6.607], ["P", 2.91, 3.115, 7.227], ["Mo", 0.643, 2.17, 7.314], ["P", 4.08, 6.067, 7.97], ["Mo", 1.807, 5.155, 8.098], ["P", 4.087, 0.492, 8.761], ["Mo", 2.982, 8.07, 8.881], ["P", 0.655, 3.439, 9.371], ["Mo", 2.946, 2.458, 9.57], ["P", 1.887, 6.384, 10.275], ["Mo", 4.091, 5.443, 10.348], ["Mo", 5.226, 8.338, 11.118], ["P", 1.79, 0.701, 11.211], ["Mo", 0.628, 2.742, 11.598], ["P", 2.87, 3.795, 11.653], ["P", 5.086, 6.217, 12.605], ["Mo", 2.866, 7.13, 12.836], ["P", 4.008, 3.315, 13.589], ["Mo", 1.697, 4.323, 13.755], ["P", 2.827, 0.408, 14.144], ["Mo", 0.523, 1.297, 14.324], ["P", 2.875, 6.021, 14.987], ["Mo", 5.142, 6.916, 15.087], ["P", 1.635, 3.012, 15.767], ["Mo", 3.926, 3.975, 15.911], ["P", 0.535, 0.106, 16.481], ["Mo", 2.799, 1.024, 16.585], ["P", 5.078, 5.679, 17.223], ["Mo", 2.806, 6.594, 17.364], ["P", 3.894, 2.737, 17.999], ["Mo", 1.634, 3.661, 18.128], ["P", 3.914, 8.297, 18.725], ["Mo", 0.489, 0.737, 18.853], ["P", 2.764, 5.364, 19.484], ["Mo", 5.034, 6.291, 19.605], ["P", 1.599, 2.434, 20.237], ["Mo", 3.87, 3.361, 20.366], ["P", 1.61, 7.988, 20.98], ["Mo", 2.723, 0.433, 21.102]], "upper_crystal": {"fills_the_heights_above_A": 21.419, "vectors_A": [[4.5373, 0.0, 0.0], [1.1534, 8.4816, 0.0], [-1.1534, -2.9283, 0.7493]], "atoms_A": [["Mo", 1.647, 3.664, 18.109], ["P", 1.609, 2.435, 20.232]]}}, "run_times": ["r²SCAN relaxation between two leads, in our DFT code (84 atoms): 116 s on 32 vCPUs (AMD EPYC).", "r²SCAN transmission in our DFT code (128 atoms): 110 s on one H100.", "PBEsol transmission in our DFT code (128 atoms): 99 s on one H100.", "LAK transmission in our DFT code (128 atoms): 115 s on one H100."]}